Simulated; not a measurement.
{"formula": "La2Sn2O7", "space_group": "Fd-3m", "property": "lattice thermal conductivity", "of": {"temperature_K": 300}, "method": {"name": "the phonons' Boltzmann equation with three-phonon, four-phonon and isotope scattering, and wave-like tunnelling between branches, on forces from r²SCAN", "program": "The DFT code, phono3py 4.13 and FourPhonon 1.3, with our own scripts for the force constants", "known_error": "In our test of r²SCAN near 300 K on 44 crystals that are bonded in three dimensions, it lay typically 13% above single crystals' measured values and 50% above polycrystals', and one in ten was off by a factor of 2."}, "notes": ["The crystal is taken as perfectly ordered, and any mixing of its elements on one kind of site, as in a solid solution, would usually lower the conductivity, and greatly if their masses differ widely.", "The conductivity is a mean over directions, for the perfect lattice as it is at 0 K, whether or not that survives to this temperature.", "The force constants were fitted to the forces in 32 randomly displaced supercells, with Born charges found by perturbation theory with r²SCAN.", "The strongest bonds set the cubic forces' share, which says little of a loosely held atom.", "The carriers' medians are weighted by the heat that each mode carries, and that of the free path needn't be the product of the other two. These medians follow whichever modes still carry the heat, so more scattering can raise them.", "Branches are counted from the lowest at each wavevector.", "The phonons' mesh has 343 wavevectors, and a listed mode's share of the heat is that of all its equivalent wavevectors together. The modes nearest Γ also stand for the longer waves that the mesh misses, so their shares, and those of the lowest frequencies, depend on the mesh.", "Tunnelling between branches is in the conductivity, and is left out of the shares of the heat and of the medians. Tunnelling isn't calculated again for any figure in grains, with one isotope or without four-phonon scattering.", "The grains' walls are taken to scatter every phonon.", "Wavevectors q are in the reciprocal axes of the conventional cell.", "The values leave out spin–orbit coupling.", "The remaining notes are on the crystal's structure and ground state.", "The gap in r²SCAN is typically 20 to 30% too narrow, by our tests."], "values": {"conductivity_W_per_m_K": 7.4, "isotopically_pure_conductivity_W_per_m_K": 7.4, "conductivity_in_100_nm_grains_W_per_m_K": 3.8, "lattice_thermal_diffusivity_mm2_per_s": 3.1, "isochoric_heat_capacity_MJ_per_m3_K": 2.36, "heat_carriers": {"median_free_path_nm": 130, "median_speed_km_per_s": 3.3, "median_lifetime_ps": 28, "percent_of_heat_capacity_that_carries_half_the_heat": 0.3}, "frequency_below_which_heat_is_carried_cm-1": {"50%": 51, "90%": 165}, "percent_of_heat_by_frequency_cm-1": {"0 to 50": 33, "50 to 75": 37, "75 to 100": 10, "100 to 125": 5, "125 to 150": 3, "150 to 175": 2, "175 to 200": 2, "200 to 225": 1, "over 225": 5}, "percent_of_heat_by_branch": {"1": 26, "2": 23, "3": 22, "4": 1, "5": 1, "6": 8, "7 to 66": 19}, "modes_that_carry_the_most_heat": [{"branch": 3, "at": "q = (1/7, 1/7, 1/7)", "equivalent_wavevectors": 8, "frequency_cm-1": 50, "speed_km_per_s": 6.4, "lifetime_ps": 33, "percent_of_heat": 11.1}, {"branch": 3, "at": "q = (2/7, 0, 0)", "equivalent_wavevectors": 6, "frequency_cm-1": 56, "speed_km_per_s": 6.1, "lifetime_ps": 50, "percent_of_heat": 10.6}, {"branch": 2, "at": "q = (1/7, 1/7, 1/7)", "equivalent_wavevectors": 8, "frequency_cm-1": 27, "speed_km_per_s": 3.3, "lifetime_ps": 120, "percent_of_heat": 10.4}, {"branch": 1, "at": "q = (1/7, 1/7, 1/7)", "equivalent_wavevectors": 8, "frequency_cm-1": 27, "speed_km_per_s": 3.3, "lifetime_ps": 120, "percent_of_heat": 10.4}, {"branch": 6, "at": "q = (3/7, 1/7, 1/7)", "equivalent_wavevectors": 24, "frequency_cm-1": 92, "speed_km_per_s": 5.6, "lifetime_ps": 9.4, "percent_of_heat": 5.0}, {"branch": 1, "at": "q = (2/7, 2/7, 0)", "equivalent_wavevectors": 12, "frequency_cm-1": 41, "speed_km_per_s": 2.9, "lifetime_ps": 54, "percent_of_heat": 4.4}, {"branch": 1, "at": "q = (3/7, 1/7, 1/7)", "equivalent_wavevectors": 24, "frequency_cm-1": 51, "speed_km_per_s": 3.2, "lifetime_ps": 22, "percent_of_heat": 3.7}, {"branch": 2, "at": "q = (3/7, 1/7, 1/7)", "equivalent_wavevectors": 24, "frequency_cm-1": 51, "speed_km_per_s": 3.0, "lifetime_ps": 18, "percent_of_heat": 2.9}], "heat_capacity_weighted_anharmonic_linewidth_percent_of_frequency": 2.1, "cubic_forces_at_classical_thermal_displacements_percent_of_harmonic": 14, "four_phonon_percent_of_heat_carrying_phonons_scattering": 5, "tunnelling_percent_of_conductivity": 6}, "structure": {"origin_choice": 2, "cell": {"a": 10.728}, "sites": [["La", "16c", 0, 0, 0], ["Sn", "16d", 0.5, 0.5, 0.5], ["O", "8a", 0.125, 0.125, 0.125], ["O", "48f", 0.4201, 0.125, 0.125]], "relaxed_in": "r²SCAN", "starting_structure": "a calculated one from the Materials Project"}, "ground_state": {"method": "r²SCAN", "program": "dft", "energy_above_hull_meV_per_atom": 0, "magnetic_order": "none"}, "notes_on_the_results": {"notes": ["The conductivity would be 6% higher without four-phonon scattering, and unchanged in the relaxation-time approximation.", "Our own correction for the longest sound waves, which phono3py's mesh samples poorly, gives 21% of the conductivity.", "A separate calculation of its harmonic spectrum, by frozen waves, found no imaginary mode at its own wavevectors."]}, "run_times": {"this_property": ["Drawing of randomly displaced supercells: 2 s on 4 vCPUs (AMD EPYC).", "r²SCAN single point, 24 runs: from 14 s (88 atoms, 4 k-points) to 73 s (110 atoms, 2×2×2 k-mesh) on 16 vCPUs, summing to 10 min.", "r²SCAN single point, 12 runs: from 22 s (66 atoms, 4 k-points) to 33 s (88 atoms, 2 k-points) on 4 vCPUs (AMD EPYC), summing to 5.2 min.", "r²SCAN DFPT permittivity and Born charges with their ground state (22 atoms, 3×3×3 k-mesh, 4×4×4 k-mesh for the field's response in a reduced basis): 76 s on 16 vCPUs (AMD EPYC).", "phono3py and FourPhonon, phonon Boltzmann transport with three-phonon scattering and randomly sampled four-phonon processes, after a fit of force constants to given forces (22 atoms, 343 three-phonon q-points): 62 s on 16 vCPUs (Intel Xeon).", "Together these used 3.7 vCPU-hours."]}}